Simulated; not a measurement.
{"formula": "ZrNi9Sn2", "space_group": "P4/mmm", "property": "electric field gradients and quadrupole couplings", "method": {"name": "r²SCAN", "program": "our DFT code", "known_error": "In our tests on 74 crystals, 83 quadrupole couplings of various elements lay typically 10% from the measured ones, and within 25% four times in five, though small ones can be far off."}, "notes": ["The gradients are for atoms at rest. Vzz is the tensor's principal value of largest size. A coupling is the size of eQVzz/h, for the isotope's tabulated quadrupole moment Q (Stone, IAEA, INDC(NDS)-0833, 2021). A site's number counts its element's sites in the structure's order.", "Spin–orbit coupling is left out, which can move the gradients at and beside Sn. In our tests it moved some heavy elements' by next to nothing, and Bi's in Bi₂Se₃ by over half.", "The gradient at Ni1, Ni2, Ni3 and Ni4 is less sure than the known error says. In our repeats of gradients over 0.3 × 10²¹ V/m² that passed our other checks, our DFT code's and VASP's sizes differed by over a quarter at 17 of 48 sites of Ni and 12 of 44 of Ir, against 4% of all others."], "caution": "Some of these results are doubtful; see the notes after them.", "values": {"sites": {"Zr": {"Vzz_1e21_V_per_m2": 2.31, "asymmetry": 0.0, "isotope": "91Zr", "quadrupole_coupling_size_MHz": 9.83, "highest_NQR_line_MHz": 2.95}, "Ni1": {"Vzz_1e21_V_per_m2": -4.57, "asymmetry": 0.0, "Vzz_axis": "along c", "isotope": "61Ni", "quadrupole_coupling_size_MHz": 17.9, "highest_NQR_line_MHz": 8.94}, "Ni2": {"Vzz_1e21_V_per_m2": -4.43, "asymmetry": 0.07, "Vzz_axis": "at right angles to c", "isotope": "61Ni", "quadrupole_coupling_size_MHz": 17.4, "highest_NQR_line_MHz": 8.68}, "Ni3": {"Vzz_1e21_V_per_m2": -3.94, "asymmetry": 0.0, "Vzz_axis": "along c", "isotope": "61Ni", "quadrupole_coupling_size_MHz": 15.4, "highest_NQR_line_MHz": 7.71}, "Ni4": {"Vzz_1e21_V_per_m2": -3.72, "asymmetry": 0.07, "Vzz_axis": "at right angles to c", "isotope": "61Ni", "quadrupole_coupling_size_MHz": 14.6, "highest_NQR_line_MHz": 7.29}, "Sn": {"Vzz_1e21_V_per_m2": 0.44, "asymmetry": 0.0}}}, "structure": {"cell": {"a": 3.708, "c": 11.023}, "sites": [["Zr", "1a", 0, 0, 0], ["Ni", "1c", 0.5, 0.5, 0], ["Ni", "2e", 0, 0.5, 0.5], ["Ni", "2h", 0.5, 0.5, 0.3355], ["Ni", "4i", 0, 0.5, 0.1676], ["Sn", "2g", 0, 0, 0.3337]], "relaxed_in": "r²SCAN", "starting_structure": "a calculated one from the Alexandria database"}, "ground_state": {"method": "r²SCAN", "program": "our DFT code", "energy_above_hull_meV_per_atom": 12, "magnetic_order": "none"}, "notes_on_the_results": {"notes": ["By Löwdin's projections, Ni1's d orbitals hold 8.86 electrons, and dxy + dx²−y² − (dxz + dyz)/2 − dz² is −0.04, with z along the axis of Vzz; Ni2's d orbitals hold 8.93 electrons, and dxy + dx²−y² − (dxz + dyz)/2 − dz² is −0.03, with z along the axis of Vzz; Ni3's d orbitals hold 8.93 electrons, and dxy + dx²−y² − (dxz + dyz)/2 − dz² is −0.03, with z along the axis of Vzz. These counts move charge from anions to cations, so they compare only between sites with like neighbours, and to about 0.03 electron. A positive imbalance makes Vzz more positive, but uneven p orbitals, which aren't counted, often outweigh it.", "At Zr and Sn, a coarser mesh of k-points may change the gradient by up to a quarter, or by 0.04 × 10²¹ V/m² where it is small."]}, "run_times": {"this_property": ["Our DFT code, r²SCAN single point with electric field gradients (12 atoms, 1,152 k-points): 21 s on 16 vCPUs (AMD EPYC).", "Our DFT code, r²SCAN single point with electric field gradients (12 atoms, 588 k-points): 42 s on 4 vCPUs (AMD EPYC).", "Our DFT code, r²SCAN single point (12 atoms, 588 k-points): 51 s on 4 vCPUs (AMD EPYC).", "Together these used 12 vCPU-minutes."]}}